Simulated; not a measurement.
{"formula": "PbAs2O6", "space_group": "P-31m", "property": "point defect", "of": {"defect": "interstitial O"}, "method": {"name": "r²SCAN supercell at one k-point, searched from several starting structures in PBEsol, corrected for its size, and set against HSE06's band edges", "program": "VASP 6.6.1, with our DFT code for the band edges and the permittivity, and pydefect 0.10.1 for the correction"}, "notes": ["Charges from +4 to −2 were calculated, in a supercell of 72 atoms whose images lie 9.8 Å apart. There, at one mean-value k-point, away from Γ, VASP relaxed 22 defect structures with PBEsol, and then, with r²SCAN, the best at each charge that the defect held. A relaxation stops, often at its first step in the second functional, once it is predicted to gain under 4 meV more in the first or 8 meV in the second, and that gain is counted. One that runs out of steps may have up to 50 meV left. The size correction (after Kumagai and Oba) uses a static permittivity of 15 to 26 by axis.", "The remaining notes are on the crystal's structure and ground state.", "The gap in r²SCAN is typically 20 to 30% too narrow, by our tests.", "With spin–orbit coupling a gap in r²SCAN is usually too narrow, so it needn't be nearer the real one than the gap without."], "caution": "Some of these results are doubtful; see the notes after them.", "structure": {"cell": {"a": 4.889, "c": 5.528}, "sites": [["Pb", "1a", 0, 0, 0], ["As", "2d", "1/3", "2/3", 0.5], ["O", "6k", 0.3841, 0, 0.3127]], "relaxed_in": "r²SCAN", "starting_structure": "a calculated one from the Materials Project"}, "values": {"host_band_gap_eV": 3.86, "stable_charges": [1, 0, -1, -2], "transition_levels": [{"charges": "+1/0", "above_valence_band_eV": 0.44, "below_conduction_band_eV": 3.42}, {"charges": "0/-1", "above_valence_band_eV": 2.22, "below_conduction_band_eV": 1.64}, {"charges": "-1/-2", "above_valence_band_eV": 2.3, "below_conduction_band_eV": 1.56}], "formation_energy_with_fermi_level_at_valence_band_top_eV": {"+3": 3.18, "+2": 2.85, "+1": 2.34, "0": 2.78, "-1": 5.0, "-2": 7.3}, "formation_energy_with_fermi_level_in_mid_gap_eV": 2.78, "growth_for_these_energies": {"favours_the_defect": "most", "chemical_potentials_from_elements_at_0_K_eV": {"O": -1.1}, "in_equilibrium_with": ["O₂ gas at 1000 K and 1 bar"]}, "opposite_growth": {"chemical_potentials_from_elements_at_0_K_eV": {"O": -1.52}, "in_equilibrium_with": ["solid Pb₃(AsO₄)₂ from the Materials Project", "solid As₂O₃ from the Materials Project"], "adds_to_formation_energy_eV": 0.42}, "unpaired_electrons": {"+1": 1, "0": 0, "-1": 1, "-2": 0}, "capture_of_a_carrier": {"charge_before": -1, "captures": "hole", "zero_phonon_line_eV": 2.22, "relaxation_energy_eV": 2.83, "mean_phonon_energy_meV": 9, "huang_rhys_factor": 300.2, "classical_barrier_to_nonradiative_capture_eV": 0.03, "emission_peak_if_radiative_eV": null, "emission_width_at_300_K_eV": null}}, "ground_state": {"method": "r²SCAN", "program": "our DFT code", "energy_above_hull_meV_per_atom": 0, "magnetic_order": "none"}, "notes_on_the_results": {"notes": ["Aligned by the mean electrostatic potential, HSE06's valence-band top lies 0.49 eV below r²SCAN's, and its conduction-band bottom 0.39 eV above r²SCAN's, whose gap is 2.99 eV with the supercell's settings. These values leave out spin–orbit coupling, which narrows the ground state's gap by 0.17 eV. Unless it is said below, a deep level stays put while those edges move, so its depth changes by that edge's shift.", "At a charge of −2, it has 3 Pb at 2.27 Å and 6 O at 2.56 Å. At a charge of −1, with one unpaired electron and 83% of the atoms' spin on one O, it has 6 O at 2.49 Å, 3 Pb at 2.51 Å and 2 As at 2.98 Å. At a charge of 0, it has 1 O at 1.47 Å. At a charge of +1, with one unpaired electron and 55% of the atoms' spin on one O and one Pb, it has 1 O at 1.40 Å.", "At a charge of +2 it or the atoms near it can rearrange, but the best such structure that was found misses being stable by 0.52 eV where it comes nearest: it has 1 O at 1.34 Å, and one O atom has moved 1.0 Å off its site.", "From its element at 0 K, whatever else that would form, it costs 1.10 eV less.", "At a charge of −1 the defect can capture a hole from the valence-band top, which frees 2.22 eV. The atoms then move, by 10.5 amu^½ Å in mass-weighted distance, and give 2.83 eV to phonons, which is more than that, so it gives off no light. Of that relaxation, 0.23 eV is the correction for the cell's size, mostly for the ions' polarisation beyond it. The motion and its forces are only those within the cell. By the forces that set off that motion, the phonons' mean energy is 9 meV, and so the Huang–Rhys factor is 300. The two states' parabolas cross 0.03 eV up, which is the classical barrier to capture without light. Any error in HSE06's gap passes into these energies. Stiff modes rule the phonons' mean energy, so the Huang–Rhys factor is a lower bound. In our tests in GaN, this method's emission peaks were 0.15 to 0.9 eV too low.", "With the Fermi level at the valence-band top, the formation energy is 4.04 eV at a charge of +4. By these runs that charge is never stable, and in a larger cell the defect may not keep it.", "O₂ is taken as no richer than at 1000 K and 1 bar, and all else is at 0 K. With the Fermi level less than 0.21 eV below the conduction-band bottom its energy is below zero, so it would form until it had pushed the Fermi level back.", "At a charge of +3, where it isn't stable, the last carriers may be the band's own, which only so small a cell holds near the defect. The level (+1/0) lies inside r²SCAN's own valence band, and would leave the gap if it moved with that edge to HSE06's. The charge −1 is stable by only 0.04 eV, which is within this method's error, so it may not be stable at all. Each charge's spin was chosen at a k-point that splits degenerate levels, and in PBEsol unless another came close there, so a higher one may be the true one. Only its likeliest places were calculated, so a lower one may have been missed. Only the nearest neighbours are listed, so longer bonds may be left out. In such a compound of Pb, HSE06's gap may be too wide as well as too narrow, and the levels' depths err with it. The edges' error also passes into the formation energies of charged states, and of those with a shallow or localised carrier."], "on_the_method": {"known_error": "This sort of defect wasn't checked systematically, but donors' levels deeper than 0.1 eV were 0.4 eV from measured ones on average, and anion vacancies' 0.6 eV; formation energies were 0.5 eV off for Schottky and Frenkel pairs, nearly all in halides, and a like calculation of neutral oxygen vacancies was 0.8 eV off."}}, "run_times": {"this_property": ["Our DFT code, r²SCAN single point (9 atoms, 81 k-points): 6 s on 4 vCPUs (Intel Xeon).", "Our DFT code, HSE06 single point with band energies (9 atoms, 4×4×4 k-mesh, bands at 1 k-point): 9 s on 16 vCPUs (Intel Xeon).", "Our DFT code, r²SCAN single point with band energies (9 atoms, 6×6×6 k-mesh, bands at 4 k-points): 6 s on 4 vCPUs (Intel Xeon).", "Our DFT code, r²SCAN DFPT Γ-point phonons, permittivity and Born charges with their ground state (9 atoms, 81 k-points, further k-points of its own for the field's response): 8 s on 16 vCPUs (AMD EPYC).", "pydefect, finite-size charge corrections, 24 runs: 2 to 5 s each on 4 vCPUs, summing to 77 s.", "Its runs, timed or not, include those on the perfect crystal, and any on an element, but not those behind its hull of competing phases."]}}